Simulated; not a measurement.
{"formula": "CrB4", "space_group": "Immm", "property": "relaxed structure and formation energy", "method": {"name": "r²SCAN", "program": "dft", "known_error": "On alloys and other crystals with few anions or none in our tests, it missed measured formation enthalpies by 0.05 eV per atom and volumes by 1.5% on average."}, "notes": ["A learned potential took the relaxation's first steps, and DFT finished it. No distortion of lower symmetry was looked for, except any that an order of spins or orbitals brings, so the crystal may be unstable against one.", "The hull is built from a list of measured and predicted phases of these elements, in the same method. Most of those were relaxed by a learned potential and then loosely by DFT, which in a few left the potential's cell as it was.", "In our tests the cohesive energies of 22 transition metals missed by 0.4 eV per atom on average, and a compound carries its elements' errors in proportion.", "The states at the Fermi level are averaged over about 0.1 eV.", "A real form can lie above another if it is made at high pressure or temperature. DFT can also misrank two forms, as r²SCAN puts rutile above anatase, and hcp Co above bcc.", "r²SCAN puts the magnetic metals Cr, Fe and Co too low in energy beside many of their compounds, so one that has been made can seem unstable, most of all where that element is among its competing phases. In our tests, the formation energies of CoSb, Co₂P, Zr₂Co, HfCo₂, FeGe, FeSi and Cr₃Si lay about 0.1 to 0.2 eV per atom above measured ones, but those of Pt's alloys with Cr or Fe (CrPt₃, FePt, FePt₃ and Fe₃Pt) lay about as far below."], "structure": {"cell": {"a": 2.85, "b": 4.731, "c": 5.46}, "sites": [["Cr", "2a", 0, 0, 0], ["B", "8l", 0, 0.1961, 0.3422]], "relaxed_in": "r²SCAN", "before_relaxation": {"source": "a calculated one from the Materials Project", "space_group": "Immm", "cell": {"a": 2.85, "b": 4.733, "c": 5.46}, "sites": [["Cr", "2a", 0, 0, 0], ["B", "8l", 0, 0.1959, 0.3421]]}}, "values": {"formation_energy_eV_per_atom": -0.263, "energy_above_hull_meV_per_atom": 9, "cohesive_energy_eV_per_atom": 5.91, "band_gap_eV": 0.0, "states_at_fermi_level_per_eV_per_atom": 0.09, "unenhanced_sommerfeld_coefficient_mJ_per_K2_per_mol_of_atoms": 0.2, "density_g_per_cm3": 4.3, "volume_Å3_per_atom": 7.36, "magnetic_order": "none", "dimensions_of_bonding": 3, "is_polar": false, "nearest_neighbours_Å": {"B–B": 1.72, "Cr–B": 2.09}, "neighbours": {"Cr": "12 B (4 at 2.09 and 8 at 2.20 Å) and 2 Cr at 2.85 Å", "B": "4 B (1 at 1.72, 2 at 1.82 and 1 at 1.86 Å) and 3 Cr (1 at 2.09 and 2 at 2.20 Å)"}, "lowest_mixture_of_other_formulas": [{"formula": "CrB2", "space_group": "P6/mmm", "share_of_atoms": 0.6, "formation_energy_eV_per_atom": -0.351, "structure_is_from": "the Materials Project"}, {"formula": "B", "share_of_atoms": 0.4}], "energy_above_that_mixture_meV_per_atom": -52}, "measured": ["Measured on CrB4 (Pnnm): density 4.25 g/cm³ (theoretical density).", "Measured on CrB4 (orthorhombic, Pnnm): density 4.25 g/cm³.", "Measured: volume 7.45 Å³/atom (diffraction).", "Measured: volume 7.48 Å³/atom (293 K, diffraction)."], "notes_on_the_results": {"notes": ["The formation energy is relative to antiferromagnetic bcc Cr and α-rhombohedral B.", "The crystal lies 9 meV per atom above another structure of this formula, one from the Materials Project in space group Pnnm. That structure has a formation energy of −0.271 eV per atom and 7.3 Å³ per atom, and is listed with 10 atoms in its primitive cell. On its own mesh of k-points, that structure's gap is zero in r²SCAN. The Materials Project or the COD lists a sample in that space group.", "The relaxed crystal is itself among the listed phases, one from the Materials Project, and the Materials Project or the COD lists a sample in its space group.", "No lower state came from starting with parallel or opposed spins.", "It has no gap, as the valence and conduction bands overlap, by at least 0.59 eV."]}, "run_times": {"relaxation_and_ground_state": ["r²SCAN single point, 10 runs: from 3 s (5 atoms, 1,008 k-points, light settings) to 23 s (5 atoms, 768 k-points, spin-polarised, light settings) on 4 vCPUs, summing to 97 s.", "r²SCAN single point, 7 runs (spin-polarised, light settings): from 5 s to 30 s (both of those: 10 atoms, 576 k-points) on 16 vCPUs, summing to 98 s.", "r²SCAN relaxation (5 atoms, 1,215 k-points, 5 steps): 12 s on 4 vCPUs (AMD EPYC).", "r²SCAN single point with band energies, 3 runs (5 atoms, 1,215 k-points): from 3 s (bands at 41 k-points) to 8 s (bands at 860 k-points) on 4 vCPUs (AMD EPYC), summing to 15 s.", "r²SCAN single point with band energies (5 atoms, 1,215 k-points, bands at 2,905 k-points): 6 s on 16 vCPUs (AMD EPYC).", "Together these used 36 vCPU-minutes."]}}